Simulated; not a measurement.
{"formula": "Tm4(Te4O10)(SO4)4", "space_group": "P-1", "property": "elastic stiffness", "method": {"name": "r²SCAN, from the stresses under strains of about 1% with the atoms relaxed, at 0 K", "program": "our DFT code", "known_error": "In our tests of r²SCAN on semiconductors and insulators without moments, the bulk modulus was typically 6% from the measured one (167 crystals), and the shear modulus 4%, mostly too high (57)."}, "notes": ["The constants are the independent ones, in Voigt's notation, with x along a and y in the plane of a and b.", "The first three moduli are a polycrystal's, as Hill's means of Reuss's and Voigt's bounds, and they give the sound speeds and the Debye temperature. The hydrostatic bulk modulus is a single crystal's, in the limit of zero pressure. The minimum conductivity is Cahill's estimate of what vibrations alone would carry in the same solid fully disordered, at high temperature, and isn't the crystal's.", "An elastically stable crystal can still have unstable vibrations.", "With 4f held in the core, any softening from those electrons' order or their response to a strain is left out. In our tests on 19 such crystals of trivalent lanthanides, eight of them elements, the bulk modulus was typically 4% from the measured one.", "The values leave out spin–orbit coupling.", "The remaining notes are on the crystal's structure and ground state.", "Tm is calculated as trivalent, with its 4f electrons held in the core, so their moment and levels are left out. Its PAW file is pslibrary's, regenerated with an added f projector that was set by agreement with VASP.", "Tm's empty 4f level may really lie below the conduction band, and narrow the gap.", "The gap in r²SCAN is usually too narrow, unless a real 4f level lies inside it.", "The ground state's values with spin–orbit coupling are our DFT code's without it, plus the changes that VASP finds in r²SCAN, since our DFT code can't add it with our PAW files that hold 4f electrons in the core."], "values": {"bulk_modulus_GPa": 28.8, "shear_modulus_GPa": 26.3, "young_modulus_GPa": 60.4, "poisson_ratio": 0.15, "elastically_stable": true, "elastic_constants_GPa": {"C11": 69.5, "C12": 36.7, "C13": -10.4, "C22": 74.9, "C23": 2.2, "C33": 90.7, "C44": 17.1, "C55": 23.7, "C66": 38.0, "C14": -4.1, "C15": -1.2, "C16": 15.0, "C24": -1.6, "C25": -3.9, "C26": 15.3, "C34": -8.2, "C35": -4.6, "C36": 9.8, "C45": -1.0, "C46": -0.5, "C56": 0.0}, "density_g_per_cm3": 5.16, "hydrostatic_bulk_modulus_GPa": 25.1, "bulk_modulus_bounds_GPa": [25.1, 32.5], "shear_modulus_bounds_GPa": [23.0, 29.5], "universal_anisotropy_index": 1.7, "bulk_over_shear_modulus": 1.09, "young_moduli_along_x_y_z_GPa": [46.6, 53.2, 78.6], "linear_compressibilities_along_x_y_z_per_TPa": [16.0, 8.37, 15.5], "longitudinal_sound_speed_km_per_s": 3.51, "transverse_sound_speed_km_per_s": 2.26, "mean_sound_speed_km_per_s": 2.48, "debye_temperature_K": 301, "minimum_lattice_thermal_conductivity_W_per_m_K": 0.75}, "structure": {"cell": {"a": 5.354, "b": 8.223, "c": 13.249, "alpha": 88.67, "beta": 87.47, "gamma": 72.76}, "sites": [["Tm", "2i", 0.0958, 0.2303, 0.3793], ["Tm", "2i", 0.2339, 0.2257, 0.8737], ["Te", "2i", 0.4495, 0.573, 0.3641], ["Te", "2i", 0.4581, 0.4447, 0.1164], ["S", "2i", 0.1152, 0.0839, 0.1263], ["S", "2i", 0.2684, 0.0779, 0.6211], ["O", "2i", 0.0526, 0.1891, 0.2185], ["O", "2i", 0.1294, 0.5886, 0.1327], ["O", "2i", 0.1034, 0.9835, 0.8925], ["O", "2i", 0.1505, 0.1667, 0.7147], ["O", "2i", 0.1534, 0.1968, 0.0426], ["O", "2i", 0.1498, 0.9443, 0.5978], ["O", "2i", 0.2172, 0.2068, 0.5383], ["O", "2i", 0.2534, 0.5659, 0.5768], ["O", "2i", 0.3092, 0.4016, 0.332], ["O", "2i", 0.3583, 0.944, 0.1391], ["O", "2i", 0.3898, 0.406, 0.9619], ["O", "2i", 0.4086, 0.419, 0.7727], ["O", "2i", 0.4473, 0.9947, 0.3685]], "relaxed_in": "r²SCAN", "starting_structure": "a measured one from the Crystallography Open Database"}, "ground_state": {"method": "r²SCAN", "program": "our DFT code", "energy_above_hull_meV_per_atom": 0, "magnetic_order_without_4f_moments": "none"}, "run_times": {"this_property": ["Our DFT code, r²SCAN relaxation in a fixed cell for the elastic constants, 13 runs (38 atoms, 40 k-points): from 29 s (4 steps) to 3.0 min (9 steps) on 16 vCPUs, summing to 20 min."]}}